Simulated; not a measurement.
{"property": "XPS core-level shifts at a defect", "host": "β-Si₃N₄", "formula": "Si3N4", "space_group": "P6_3/m", "defect": "Hg on a site of Si", "symbol": "Hg_Si(-2)", "charge": -2, "series": ["Core-level shifts of the host's atoms around a guest on a site of Si in β-Si₃N₄"], "method": "Every value is calculated by DFT, and not measured, in the plane-wave PAW program VASP 6.6.1. The cell has 168 sites, on a lattice from r²SCAN in our DFT code, with one mean-value k-point, a cutoff of 410 eV and the PAW files Hg, N and Si_GW. The start is the lowest state of this charge in an earlier search of many sites, shapes and spins, in r²SCAN and HSE06. Its relaxation is in the meta-GGA r²SCAN, as a closed shell. That state's bonds, charges and core levels are used to choose at most three atoms, within 5.5 Å of the defect. On that structure, r²SCAN, the screened hybrid HSE06 and the GGA PBEsol give each one's binding energy as the difference of two total energies (ΔSCF), without and with a whole core hole. Its electron leaves the cell, the valence electrons relax, and the atoms and the other core electrons are held. The hole has no spin, and there is no spin–orbit coupling. Such an energy holds a constant of the PAW file, so only its shift is given, from a reference in the same supercell. Our own code aligns each cell with the perfect one by its far atoms' core levels, and takes out the potential of a charged defect's images, as Kumagai and Oba's point charges (Phys. Rev. B 89, 195205) in the crystal's calculated static permittivity. Bader charges are from critic2, with the smooth valence density summed in the whole density's basins, so they can differ from all-electron ones. The warm-ups start from neutral atoms' density, which in a charged cell draws a harmless warning from VASP's mixer (BRMIX).", "definitions": "A positive shift is to a higher binding energy. It's that between two peaks of one sample, with one Fermi level, in the limit of few defects. A defect that moves the Fermi level also moves all the peaks together, which isn't counted. A charged defect's own potential is counted, with no screening by free carriers or by a nearby defect of the other sign. The initial-state part is from the Kohn–Sham core level in the ground state, and the screening part is the rest, which is negative where the electrons screen the hole better than at the reference. The final state is the one that an SCF with a closed shell reached, and there are no satellites, widths or intensities. Few atoms lie beside a dilute defect, so a shift doesn't show that its peak could be seen. A small v is a vacancy.", "lab_check": "This method missed its lab check, whose mark was a mean miss of 25%. On 36 shifts of a host's atom with one or two known bonds changed, r²SCAN's mean miss was 0.63 eV, or 56% of the measured shifts' mean size (59% in HSE06 and 52% in PBEsol). Of the 34 that were measured at 0.3 eV or more, it gave 33 the right sign and 1 almost no shift, but it gave the smaller shift of Si–H in silicon the wrong sign. All are lines of O, C, Si, Ge or As, so no metal's line was checked, and none was measured at a lone defect in a bulk crystal. They are of the same bond at a surface, at an interface or in a film, where its strain, screening and charge differ. Our shift was too large in 13 of the 14 where our defect was charged (mostly O–H), and too small in 15 of the 22 where it was neutral. On 6 shifts between two forms of a guest, mostly in heavily doped or implanted samples, r²SCAN's mean miss was 2.55 eV (89%), with every sign right. Most of that miss is from two shifts in SiO₂ between forms of opposite charge, which it made about 2.5 times too large.", "known_error": "In our tests in r²SCAN, a cell about twice as large moved 35 shifts at 16 charged defects by a mean 0.02 eV (1.5% of their mean size) and at most 0.08, and 12 shifts at 6 neutral ones by a mean 0.04 eV (6%) and at most 0.15, at a deep defect in silicon. A cutoff of 600 eV with harder PAW files for the light elements moved 20 shifts by a mean 0.01 eV (0.7%). Like atoms' core levels in the perfect cells differ by up to 0.04 eV, and mostly by under 0.01, so a shift of under 0.1 eV means little. Searching 47 defects again, with three times the random moves, found a state that was over 0.1 eV lower at 5 of their 154 stable charges (3%), all in oxides.", "notes": ["Hg's own line isn't given, as this defect is the reference for Hg's other forms in this crystal.", "In our tests on a few gas molecules, the frozen core of this PAW file for Si made Si 2p shifts about 10% larger than all-electron ΔSCF's in PySCF with bonds to F or Cl, and about 20% with bonds to O."], "lines": [{"line": "N 1s", "atom": "N2", "which": "the N whose bonds the defect changes most, or one of several such, which is on or near a site of its own, 2.1 Å from the nearest part of the defect", "neighbours_in_r²SCAN": "2 Si at 1.63 to 1.64 Å and 1 Hg at 2.09 Å", "Bader_charge_in_r²SCAN_e": -2.08, "against": "the line of N on the same kind of site in the perfect crystal", "shift_eV": {"r²SCAN": -2.55, "HSE06": -2.55, "PBEsol": -2.41}, "shift_from_the_mean_line_of_all_its_sites_eV": {"r²SCAN": -2.45, "HSE06": -2.45, "PBEsol": -2.31}, "agreement_between_methods": "The three methods agree on the sign. They span 0.14 eV, or 6% of their mean size.", "parts_in_r²SCAN_eV": {"initial_state": -2.24, "screening": -0.31}, "alignment_and_images_included_in_r²SCAN_eV": -0.82, "reference_sites_in_r²SCAN": [{"is_this_atom's": true, "share": 0.75, "neighbours": "3 Si at 1.73 to 1.74 Å", "Bader_charge_e": -2.31, "shift_from_the_mean_eV": 0.1}, {"share": 0.25, "neighbours": "3 Si at 1.73 Å", "Bader_charge_e": -2.31, "shift_from_the_mean_eV": -0.3}]}, {"line": "Si 2p", "atom": "Si15", "which": "of the Si at and around the defect, the one with the largest initial-state shift, which is on or near a site of its own, 3.2 Å from the nearest part of the defect", "neighbours_in_r²SCAN": "4 N at 1.63 to 1.75 Å", "Bader_charge_in_r²SCAN_e": 3.09, "against": "the line of Si in the perfect crystal", "shift_eV": {"r²SCAN": -1.5, "HSE06": -1.51, "PBEsol": -1.45}, "agreement_between_methods": "The three methods agree on the sign. They span 0.06 eV, or 4% of their mean size.", "parts_in_r²SCAN_eV": {"initial_state": -1.48, "screening": -0.02}, "alignment_and_images_included_in_r²SCAN_eV": -0.79, "reference_sites_in_r²SCAN": [{"neighbours": "4 N at 1.73 to 1.74 Å", "Bader_charge_e": 3.08}]}], "structure_in_r²SCAN": {"shape": "One Hg lies on a 4-fold site of Si, with 4 N at 2.09 to 2.16 Å.", "largest_force_eV_per_Å": 0.03, "triplet_above_the_closed_shell_at_this_structure_and_k_point_eV": 4.83, "nearest_and_most_shifted_atoms": {"columns": "atom, x, y and z (Å from the defect's middle), Bader charge (e), and initial-state shift (eV; N 1s and Si 2p) from its own site in the perfect crystal, or for one of the defect's own atoms from its reference", "rows": ["Hg1 0.000 0.000 0.000 +0.80 –", "N2 0.902 0.502 -1.821 -2.08 -2.24", "N3 0.905 0.497 1.822 -2.08 -2.24", "N4 -2.010 0.690 -0.003 -2.12 -2.34", "N5 -0.382 -2.127 0.004 -2.11 -2.34", "Si6 -0.116 -0.039 -2.979 +3.09 -1.46", "Si7 -0.116 -0.042 2.979 +3.09 -1.45", "Si8 2.176 1.486 1.511 +3.09 -1.35", "Si9 2.178 1.487 -1.518 +3.09 -1.35", "N10 2.462 -1.830 -0.001 -2.31 -0.87", "Si11 1.062 -2.898 0.002 +3.08 -1.40", "Si12 -2.613 1.093 1.465 +3.09 -1.45", "N13 2.110 2.393 -0.003 -2.31 -0.82", "Si14 -2.615 1.092 -1.471 +3.09 -1.45", "Si15 -1.961 -2.542 -0.003 +3.09 -1.48", "N16 -0.327 -1.777 -2.928 -2.31 -0.81"]}, "primitive_cell_Å": ["0.0000 0.0000 -2.9061", "3.8027 -6.5865 0.0000", "-7.6055 0.0000 0.0000"], "supercell_matrix": [[0, 2, 1], [0, 1, -1], [-4, -1, 0]], "nearest_image_Å": 13.2}, "run_times": ["r²SCAN relaxation in VASP, with core levels and a triplet's single point (168 atoms): 869 s on 16 vCPUs (AMD EPYC).", "r²SCAN relaxation of the perfect cell in VASP, with core levels and Bader charges (168 atoms): 447 s on 16 vCPUs (AMD EPYC).", "r²SCAN single point in VASP, and its Bader charges in critic2, 2 runs (168 atoms): 195 to 265 s each on 16 vCPUs (AMD EPYC).", "r²SCAN single points without a core hole and with each, in VASP, from a semilocal warm-up, 3 runs (168 atoms): 382 to 740 s each on 16 vCPUs (AMD EPYC).", "HSE06 single point without a core hole, in VASP, from a semilocal warm-up, 2 runs (168 atoms): 628 to 684 s each on 16 vCPUs (AMD EPYC, Intel Xeon).", "HSE06 single point with a core hole, in VASP, from a semilocal warm-up, 5 runs (168 atoms): 758 to 1,116 s each on 16 vCPUs (AMD EPYC, Intel Xeon).", "PBEsol single points without a core hole and with each, in VASP, from a semilocal warm-up, 3 runs (168 atoms): 148 to 341 s each on 16 vCPUs (Intel Xeon).", "PBEsol single point without a core hole, in VASP, from a semilocal warm-up (168 atoms): 168 s on 16 vCPUs (AMD EPYC)."]}